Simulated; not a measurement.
{"material": "R3m Ga₃PO₇(11-20) on Immm CsS(010)", "family": "junctions of semiconductors and insulators", "design": {"substrate": "CsS", "film": "Ga3PO7", "fit": 1}, "method": "One abrupt interface between two stoichiometric slabs in vacuum, at 0 K, with the film strained to the substrate. Indices are on the axes of each space group's standard setting. Each crystal was relaxed beforehand in r²SCAN+rVV10 in VASP. The learned potential PET-MAD ranked its faces and endings, and with D3 chose the arrangement, and but for magnetic metals and some other magnets set the film's thinning and inner displacements and each slab's far face, which DFT holds as they are. r²SCAN+rVV10 in our DFT code (PAW, 480 eV, dipole correction) relaxed up to 6 Å on each side of the interface, and the same atoms of each slab alone, for up to three pairs of endings. The values are those of the pair with the highest work of separation less the cost of its two cuts, which is the potential's less what the bare slabs gain in DFT. Band edges are those of the unstrained bulk crystals in HSE06, plus any spin–orbit shift from r²SCAN in VASP, lined up by the atoms' potentials in each slab's middle, and followed to the interface along any field there.", "check_against_measurements": {"summary": "The valence offsets were compared with published measurements on 103 pairs, whatever face was measured, and the conduction offsets on 40, many of them derived from measured gaps. They were 0.91 and 0.93 eV off (root mean square). Half of the valence offsets were within 0.38 eV, but 19 missed by over 1 eV, and the worst by 3.9 eV. Sorted afterwards, those with a face that is said to be made neutral by a partly filled plane, or with a warning of a field, did no better than predicting no change, and those with a gap of over 6 eV were about 1.2 eV off. The work and the dipole are unchecked. About a fifth of the library was added after this comparison: most of its magnets, ordered alloys and semimetals, every crystal of over 24 atoms, and those with Pr, Nd or a noble gas.", "properties": {"valence offset": {"bar": "missed, with a mean error in a change of 0.92 eV, against a bar of 0.35 and 1.76 for predicting no change", "least_change_taken_as_resolved": "0.95 eV"}, "conduction offset": {"bar": "missed, with a mean error in a change of 0.70 eV, against a bar of 0.35 and 1.42 for predicting no change", "least_change_taken_as_resolved": "0.95 eV"}}}, "known_limit": "Our DFT code often warns that a k-mesh, which is shifted off Γ, lacks the crystal's symmetry. For 107 bulk crystals with that warning, the HSE06 gaps were within 0.1 eV of VASP's. Its effect on the slabs is untested.", "warnings": ["Nothing tests how far the two crystals would react in time, or whether this interface could be grown. Other faces, endings or oxygen contents can give very different values."], "caution": "Some of these results are doubtful; see the notes after them.", "substrate": {"formula": "CsS", "space_group": "Immm", "lattice_lengths_A": [5.132, 7.331, 8.886], "face": "(010)", "cells_in_the_ending": 1, "outer_planes_before_relaxing": "S, Cs₂ at 1.1 Å, S at 2.1 Å", "on_the_relaxed_bare_face": "each element's outermost atom lies at a depth of 0.0 Å for S and 1.0 Å for Cs", "hse06_gap_eV": 2.7, "r2scan_rvv10_gap_without_spin_orbit_coupling_eV": 1.91, "spin_orbit_coupling_included": true, "bare_ionisation_energy_eV": 4.1, "bare_electron_affinity_eV": 1.4}, "film": {"formula": "Ga3PO7", "space_group": "R3m", "lattice_lengths_A": [7.89, 7.89, 6.735], "face": "(11-20)", "cells_in_the_ending": 1, "outer_planes_before_relaxing": "Ga, O₂ at 1.0 Å, GaPO₃ at 2.4 Å", "on_the_relaxed_bare_face": "each element's outermost atom lies at a depth of 0.0 Å for O, 0.4 Å for Ga and 1.7 Å for P", "note": "The lattice lengths are the unstrained crystal's, and the bare levels the strained film's.", "hse06_gap_eV": 5.47, "r2scan_rvv10_gap_without_spin_orbit_coupling_eV": 4.2, "spin_orbit_coupling_included": true, "bare_ionisation_energy_eV": 8.74, "bare_electron_affinity_eV": 3.28}, "fit": "3 cells of Ga₃PO₇(11-20) on 2 of CsS(010), with [1-10-1] along [100], in 91.2 Å² and 205 atoms; the film is strained by +3.3% and −4.1% in the plane and +0.3% along its normal", "values": {"valence_offset_eV": -3.89, "conduction_offset_eV": -1.12, "work_of_separation_J_per_m2": 1.01, "shortest_distance_across_A": 2.21, "interface_dipole_eV": 0.75, "alignment": "staggered (type II), with the lower conduction edge in Ga₃PO₇ and the higher valence edge in CsS"}, "standard_errors": {}, "definitions": {"valence_offset_eV": "The film's valence edge less the substrate's.", "conduction_offset_eV": "The film's conduction edge less the substrate's.", "work_of_separation_J_per_m2": "The energy to part the interface into two relaxed slabs, with the film still strained.", "shortest_distance_across_A": "The shortest distance between an atom of the substrate and one of the film.", "interface_dipole_eV": "How far joining raises the film's levels against the substrate's, from where a common vacuum level puts them."}, "search": ["the learned potential PET-MAD, with D3's dispersion, relaxed 32 placings of 2 pairs of endings, and has a work of separation of 1.12 J/m² for this one", "CsS ends, before relaxing and in one cell of its face, in S, Cs₂ at 1.1 Å, S at 2.1 Å", "Ga₃PO₇ ends, before relaxing and in one cell of its face, in Ga, O₂ at 1.0 Å, GaPO₃ at 2.4 Å"], "other_endings": ["in the same DFT with Ga₃PO₇ ending in GaO₂, GaPO₃ at 1.5 Å, GaO₂ at 3.0 Å, which ranks 0.26 J/m² behind: valence offset −3.70 eV, conduction offset −0.94 eV, dipole +1.66 eV and work of separation 1.09 J/m², with a bare ionisation energy of 9.47 eV for Ga₃PO₇ and Ga–S nearest across (its joined cell's furthest atom, of Cs, moved 2.08 Å; less sure, for a rearranged joined cell)"], "bonding": "shortest distance across 2.21 Å (Ga–S, the film's atom first); contacts within 1.17 times their covalent radii and 0.7 Å of both atoms' shortest: Ga–S 2.2 per nm² at 2.21–2.26 Å, O–Cs 14.3 per nm² at 2.85–3.55 Å, P–Cs 2.2 per nm² at 3.65–3.75 Å, Ga–Cs 1.1 per nm² at 3.70 Å", "structure": {"cell_A": [[5.132, 0.0, 0.0], [0.0, 17.771, 0.0], [0.0, 0.0, 50.4]], "symbols": "S Cs Cs S S Cs Cs S S Cs Cs S S Cs Cs S S Cs Cs S S Cs Cs S S Cs Cs S S Cs Cs S S Cs Cs S S Cs Cs S Ga O O Ga P O O O O O Ga Ga O O Ga P O O O O O Ga Ga O O Ga P O O O O O Ga Ga O O Ga P O O O O O Ga Ga O O Ga P O O O O O Ga Ga O O Ga P O O O O O Ga Ga O O Ga P O O O O O Ga Ga O O Ga P O O O O O Ga Ga O O Ga P O O O O O Ga Ga O O Ga P O O O O O Ga Ga O O Ga P O O O O O Ga Ga O O Ga P O O O O O Ga Ga O O Ga P O O O O O Ga Ga O O Ga P O O O O O Ga Ga O O Ga P O O O O O Ga", "substrate_atoms": 40, "positions_from_the_learned_potential_A": [[2.57, 4.45, 7.03], [0.01, 6.44, 7.96], [0.01, 2.44, 7.96], [2.57, 4.44, 9.15], [0.0, 8.88, 10.54], [2.57, 2.08, 11.65], [2.57, 6.81, 11.65], [0.0, 8.89, 12.65], [2.57, 4.44, 14.21], [0.0, 6.54, 15.27], [0.0, 2.35, 15.27], [2.57, 4.44, 16.32], [0.0, 0.0, 17.88], [2.56, 2.3, 19.19], [2.53, 6.69, 19.22], [5.08, 0.0, 19.98], [4.81, 4.64, 20.87], [1.31, 7.39, 23.11], [0.39, 2.05, 22.89], [3.24, 4.51, 22.27], [2.57, 13.33, 7.03], [0.01, 15.33, 7.96], [0.01, 11.32, 7.96], [2.57, 13.32, 9.15], [0.0, 17.77, 10.54], [2.57, 10.96, 11.65], [2.57, 15.7, 11.65], [0.0, 17.77, 12.65], [2.57, 13.33, 14.21], [0.0, 15.42, 15.27], [0.0, 11.24, 15.27], [2.57, 13.33, 16.32], [0.0, 8.89, 17.88], [2.57, 10.89, 18.83], [2.58, 15.7, 18.89], [5.1, 8.95, 19.98], [2.22, 13.11, 21.28], [0.96, 15.93, 22.52], [0.02, 10.83, 22.81], [3.48, 13.87, 22.77], [2.78, 17.02, 42.9], [4.45, 16.88, 43.37], [2.21, 0.99, 42.95], [0.04, 16.45, 41.74], [1.58, 1.46, 41.61], [0.86, 2.8, 41.74], [3.49, 3.96, 41.99], [0.62, 0.4, 41.15], [2.7, 1.67, 40.56], [3.83, 16.75, 40.4], [4.4, 3.39, 40.34], [3.67, 0.51, 39.39], [4.83, 1.94, 39.27], [1.55, 16.21, 39.15], [0.9, 1.61, 37.86], [0.77, 16.25, 37.86], [5.13, 17.63, 37.85], [2.62, 0.78, 37.85], [1.38, 3.38, 37.87], [1.6, 16.2, 36.59], [4.89, 1.88, 36.34], [3.65, 0.49, 36.3], [4.5, 3.46, 35.45], [4.03, 16.69, 35.42], [2.46, 1.41, 35.16], [0.05, 16.42, 33.9], [1.62, 1.44, 33.9], [0.85, 2.82, 33.9], [3.47, 3.75, 33.9], [0.52, 0.42, 33.91], [2.46, 1.39, 32.63], [4.03, 16.69, 32.39], [4.5, 3.46, 32.35], [3.65, 0.49, 31.49], [4.89, 1.88, 31.46], [1.61, 16.21, 31.2], [0.9, 1.61, 29.94], [0.77, 16.25, 29.94], [5.13, 17.63, 29.94], [2.62, 0.78, 29.94], [1.38, 3.38, 29.95], [1.55, 16.08, 28.62], [4.93, 2.01, 28.49], [3.7, 0.69, 28.47], [4.29, 3.45, 27.41], [3.87, 16.97, 27.37], [2.84, 1.94, 27.24], [0.47, 16.48, 26.37], [1.71, 1.49, 26.29], [0.75, 2.6, 25.95], [3.36, 4.01, 25.76], [1.13, 0.3, 27.04], [2.35, 0.91, 24.98], [4.84, 17.08, 24.76], [3.21, 17.1, 25.43], [1.07, 11.1, 42.9], [2.74, 10.96, 43.37], [0.5, 12.84, 42.95], [3.46, 10.53, 41.74], [5.0, 13.31, 41.61], [4.28, 14.64, 41.74], [1.78, 15.81, 41.99], [4.04, 12.25, 41.15], [0.99, 13.52, 40.56], [2.12, 10.82, 40.4], [2.69, 15.24, 40.34], [1.96, 12.36, 39.39], [3.12, 13.79, 39.27], [4.97, 10.29, 39.15], [4.33, 13.46, 37.86], [4.19, 10.33, 37.86], [3.42, 11.7, 37.85], [0.91, 12.63, 37.85], [4.8, 15.22, 37.87], [5.02, 10.28, 36.59], [3.17, 13.73, 36.34], [1.94, 12.34, 36.3], [2.79, 15.3, 35.45], [2.32, 10.77, 35.42], [0.75, 13.25, 35.16], [3.47, 10.5, 33.9], [5.04, 13.29, 33.9], [4.28, 14.66, 33.9], [1.76, 15.59, 33.9], [3.95, 12.26, 33.91], [0.75, 13.24, 32.63], [2.32, 10.77, 32.39], [2.79, 15.3, 32.35], [1.93, 12.34, 31.49], [3.18, 13.73, 31.46], [5.03, 10.29, 31.2], [4.33, 13.46, 29.94], [4.19, 10.33, 29.94], [3.42, 11.7, 29.94], [0.91, 12.63, 29.94], [4.8, 15.22, 29.95], [5.05, 10.33, 28.69], [3.18, 13.67, 28.45], [1.98, 12.16, 28.47], [2.97, 15.26, 27.63], [2.34, 10.67, 27.46], [0.78, 12.96, 27.26], [3.4, 10.33, 25.93], [5.12, 13.39, 26.08], [4.64, 14.85, 26.39], [2.12, 15.69, 25.93], [3.8, 12.64, 25.9], [0.82, 13.38, 24.78], [2.62, 10.93, 24.34], [2.56, 12.71, 24.43], [4.49, 5.17, 42.9], [1.03, 5.04, 43.37], [3.92, 6.91, 42.95], [1.75, 4.61, 41.74], [3.29, 7.38, 41.61], [2.57, 8.72, 41.74], [0.07, 9.89, 41.99], [2.33, 6.32, 41.15], [4.41, 7.59, 40.56], [0.41, 4.9, 40.4], [0.98, 9.32, 40.34], [0.25, 6.43, 39.39], [1.41, 7.87, 39.27], [3.26, 4.36, 39.15], [2.62, 7.54, 37.86], [2.48, 4.4, 37.86], [1.71, 5.78, 37.85], [4.33, 6.71, 37.85], [3.09, 9.3, 37.87], [3.31, 4.36, 36.59], [1.46, 7.81, 36.34], [0.23, 6.42, 36.3], [1.08, 9.38, 35.45], [0.61, 4.84, 35.42], [4.17, 7.33, 35.16], [1.76, 4.58, 33.9], [3.33, 7.36, 33.9], [2.57, 8.74, 33.9], [0.05, 9.67, 33.9], [2.23, 6.34, 33.91], [4.17, 7.32, 32.63], [0.61, 4.85, 32.39], [1.08, 9.38, 32.35], [0.22, 6.42, 31.49], [1.47, 7.8, 31.46], [3.32, 4.37, 31.2], [2.62, 7.54, 29.94], [2.48, 4.4, 29.94], [1.71, 5.78, 29.94], [4.33, 6.71, 29.94], [3.09, 9.3, 29.95], [3.26, 4.39, 28.64], [1.4, 7.86, 28.44], [0.23, 6.41, 28.37], [0.94, 9.36, 27.41], [0.46, 4.77, 27.44], [4.16, 7.33, 27.21], [1.58, 4.6, 25.95], [3.2, 7.27, 26.04], [2.55, 8.63, 25.78], [5.13, 9.85, 25.92], [2.0, 6.37, 26.26], [3.92, 6.79, 24.73], [0.82, 4.71, 24.29], [4.17, 4.94, 24.33]], "relaxed_positions_A": [[2.57, 4.45, 7.03], [0.01, 6.44, 7.96], [0.01, 2.44, 7.96], [2.57, 4.44, 9.15], [0.0, 8.88, 10.54], [2.57, 2.08, 11.65], [2.57, 6.81, 11.65], [0.0, 8.89, 12.65], [2.57, 4.44, 14.21], [0.0, 6.54, 15.27], [0.0, 2.35, 15.27], [2.57, 4.44, 16.32], [0.0, 0.0, 17.88], [2.59, 2.32, 19.08], [2.55, 6.72, 19.08], [5.1, 0.05, 19.98], [4.79, 4.7, 20.91], [1.31, 7.34, 22.97], [0.57, 2.1, 22.78], [3.26, 4.48, 22.33], [2.57, 13.33, 7.03], [0.01, 15.33, 7.96], [0.01, 11.32, 7.96], [2.57, 13.32, 9.15], [0.0, 17.77, 10.54], [2.57, 10.96, 11.65], [2.57, 15.7, 11.65], [0.0, 17.77, 12.65], [2.57, 13.33, 14.21], [0.0, 15.42, 15.27], [0.0, 11.24, 15.27], [2.57, 13.33, 16.32], [0.0, 8.89, 17.88], [2.58, 10.9, 18.78], [2.58, 15.72, 18.82], [5.14, 8.97, 19.99], [2.35, 13.1, 21.29], [0.95, 15.93, 22.43], [0.02, 10.85, 22.72], [3.48, 13.91, 22.85], [2.8, 17.0, 42.91], [4.46, 16.87, 43.38], [2.22, 0.97, 42.96], [0.06, 16.44, 41.75], [1.59, 1.44, 41.62], [0.87, 2.78, 41.75], [3.51, 3.95, 42.0], [0.63, 0.38, 41.16], [2.71, 1.65, 40.57], [3.85, 16.73, 40.41], [4.41, 3.38, 40.35], [3.69, 0.49, 39.4], [4.85, 1.93, 39.28], [1.57, 16.19, 39.16], [0.92, 1.6, 37.87], [0.78, 16.23, 37.87], [5.15, 17.61, 37.86], [2.63, 0.77, 37.87], [1.39, 3.36, 37.88], [1.62, 16.19, 36.6], [4.9, 1.87, 36.35], [3.66, 0.48, 36.31], [4.52, 3.44, 35.46], [4.05, 16.67, 35.43], [2.48, 1.39, 35.17], [0.06, 16.41, 33.91], [1.64, 1.42, 33.91], [0.87, 2.8, 33.91], [3.49, 3.73, 33.91], [0.54, 0.4, 33.92], [2.47, 1.38, 32.64], [4.04, 16.68, 32.4], [4.52, 3.44, 32.36], [3.66, 0.48, 31.5], [4.9, 1.86, 31.47], [1.62, 16.2, 31.21], [0.92, 1.6, 29.95], [0.78, 16.23, 29.95], [5.15, 17.61, 29.95], [2.63, 0.77, 29.95], [1.39, 3.36, 29.96], [1.58, 16.08, 28.65], [4.93, 2.0, 28.51], [3.7, 0.67, 28.46], [4.3, 3.43, 27.41], [3.86, 16.95, 27.37], [2.8, 1.91, 27.28], [0.45, 16.46, 26.31], [1.68, 1.47, 26.31], [0.73, 2.59, 25.98], [3.37, 3.98, 25.79], [1.07, 0.28, 27.03], [2.34, 0.9, 25.0], [4.82, 17.04, 24.73], [3.19, 17.09, 25.41], [1.09, 11.08, 42.91], [2.75, 10.94, 43.38], [0.51, 12.82, 42.96], [3.48, 10.51, 41.75], [5.01, 13.29, 41.62], [4.29, 14.63, 41.75], [1.8, 15.79, 42.0], [4.05, 12.23, 41.16], [1.0, 13.5, 40.57], [2.14, 10.81, 40.41], [2.7, 15.22, 40.35], [1.98, 12.34, 39.4], [3.14, 13.78, 39.28], [4.99, 10.27, 39.16], [4.34, 13.45, 37.87], [4.2, 10.31, 37.87], [3.44, 11.69, 37.86], [0.92, 12.61, 37.87], [4.82, 15.21, 37.88], [5.04, 10.26, 36.6], [3.19, 13.71, 36.35], [1.95, 12.33, 36.31], [2.8, 15.29, 35.46], [2.34, 10.75, 35.43], [0.77, 13.24, 35.17], [3.49, 10.48, 33.91], [5.06, 13.27, 33.91], [4.29, 14.65, 33.91], [1.78, 15.58, 33.91], [3.96, 12.25, 33.92], [0.76, 13.22, 32.64], [2.33, 10.75, 32.4], [2.81, 15.29, 32.36], [1.95, 12.32, 31.5], [3.19, 13.71, 31.47], [5.04, 10.27, 31.21], [4.34, 13.45, 29.95], [4.2, 10.31, 29.95], [3.44, 11.69, 29.95], [0.92, 12.61, 29.95], [4.82, 15.21, 29.96], [5.07, 10.31, 28.71], [3.18, 13.68, 28.47], [1.99, 12.16, 28.46], [2.97, 15.25, 27.62], [2.35, 10.66, 27.48], [0.74, 12.95, 27.33], [3.4, 10.32, 25.93], [5.11, 13.36, 26.11], [4.63, 14.83, 26.41], [2.11, 15.68, 25.94], [3.78, 12.62, 25.95], [0.83, 13.32, 24.84], [2.62, 10.91, 24.35], [2.57, 12.69, 24.44], [4.51, 5.16, 42.91], [1.04, 5.02, 43.38], [3.93, 6.9, 42.96], [1.77, 4.59, 41.75], [3.3, 7.36, 41.62], [2.58, 8.7, 41.75], [0.09, 9.87, 42.0], [2.34, 6.31, 41.16], [4.42, 7.58, 40.57], [0.43, 4.88, 40.41], [0.99, 9.3, 40.35], [0.26, 6.42, 39.4], [1.43, 7.85, 39.28], [3.28, 4.35, 39.16], [2.63, 7.52, 37.87], [2.49, 4.39, 37.87], [1.72, 5.76, 37.86], [4.34, 6.69, 37.87], [3.1, 9.28, 37.88], [3.33, 4.34, 36.6], [1.48, 7.79, 36.35], [0.24, 6.4, 36.31], [1.09, 9.36, 35.46], [0.62, 4.83, 35.43], [4.19, 7.31, 35.17], [1.77, 4.56, 33.91], [3.35, 7.35, 33.91], [2.58, 8.72, 33.91], [0.07, 9.65, 33.91], [2.25, 6.32, 33.92], [4.18, 7.3, 32.64], [0.62, 4.83, 32.4], [1.1, 9.36, 32.36], [0.24, 6.4, 31.5], [1.48, 7.79, 31.47], [3.33, 4.35, 31.21], [2.63, 7.52, 29.95], [2.49, 4.39, 29.95], [1.72, 5.76, 29.95], [4.34, 6.69, 29.95], [3.1, 9.28, 29.96], [3.28, 4.36, 28.67], [1.42, 7.86, 28.48], [0.26, 6.4, 28.37], [0.96, 9.34, 27.4], [0.47, 4.76, 27.48], [4.23, 7.37, 27.22], [1.59, 4.59, 25.99], [3.22, 7.26, 26.08], [2.53, 8.61, 25.84], [5.13, 9.86, 25.94], [2.07, 6.33, 26.41], [3.9, 6.77, 24.77], [0.83, 4.75, 24.35], [4.17, 4.91, 24.35]], "largest_force_eV_per_A": 0.054}, "notes_on_the_results": {"warnings": ["The joined cell has rearranged, moving an atom of S in CsS by 2.3 Å and an atom of Ga in Ga₃PO₇ by 2.2 Å, and another search could end elsewhere.", "The calculated cell of CsS differs in shape from its measured one by over 5%, so the fit and the strains may not be the real crystal's.", "Alone, the slab of Ga₃PO₇ has rearranged, moving an atom of Ga by 2.0 Å. Its bare levels are that slab's, and the work is measured against it."]}, "run_times": ["structure search with the learned potential PET-MAD and D3 (205 atoms): 1,156 s on 16 vCPUs (AMD EPYC).", "r²SCAN+rVV10 potentials and edges of a bulk crystal in our DFT code, 2 runs (4 to 11 atoms): 5 to 20 s each on 16 vCPUs (AMD EPYC).", "HSE06 band edges of a bulk crystal in our DFT code, 2 runs (4 to 11 atoms): 7 to 11 s each on 16 vCPUs (AMD EPYC).", "r²SCAN+rVV10 relaxation of a slab in our DFT code, 5 runs (40 to 205 atoms): 77 to 1,525 s each on 16 vCPUs (Intel Xeon).", "r²SCAN+rVV10 single point of a slab in our DFT code, 5 runs (40 to 205 atoms): 38 to 299 s each on 16 vCPUs (Intel Xeon)."]}